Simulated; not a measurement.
{"formula": "Cs2MnV2O6Br2", "space_group": "Cmm2", "property": "spontaneous polarisation and its reversal", "method": {"name": "r²SCAN+U (U = 1.7 eV on Mn and 1 eV on V), by the Berry phase along a path from a relaxed non-polar structure, at 0 K", "program": "The DFT code, with our own scripts for that structure, the path, the branch and the barrier", "known_error": "In our tests on 22 ferroelectric phases, the polarisation at 0 K was typically 28% from the one measured at finite temperature and usually too high, by half or more in all five with barriers under 5 meV per atom. At worst it was 6.6 times the measured one in SrBi₂Ta₂O₉ and 3.5 times in Sn₂P₂S₆, or 1.9 and 2.3 times other published values, which we took up only after seeing those misses. No measurement tests the barrier or the field."}, "notes": ["The polarisation by this route is the change from the reference, a non-polar structure halfway to the reversed crystal, on the one branch that the Berry phase follows over 11 points of a path from there to the crystal, which are interpolated and not relaxed. It is the charge that this route carries, and one that moves other atoms, or turns whole molecules, can give another size or the opposite sign.", "The reference was relaxed with its symmetry held, and is given with its own axes, origin and order of sites.", "References were sought only in the cell of the crystal's magnetic order. An antipolar order that needs a larger cell wasn't tried, and could lie far lower, even below the crystal.", "The remaining notes are on the crystal's structure and ground state.", "In our tests on oxides of divalent Mn or Ni, the gap in r²SCAN with a U was mostly too narrow, by up to 1.8 eV.", "r²SCAN+U can choose the wrong magnetic order, or give one to a crystal that really has none."], "caution": "Some of these results are doubtful; see the notes after them.", "values": {"spontaneous_polarisation_μC_per_cm2": null, "switching_barrier_upper_bound_meV_per_atom": 195, "polar_well_depth_upper_bound_meV_per_atom": 36.2, "ideal_switching_field_upper_bound_MV_per_cm": null, "polarisation_by_this_route_μC_per_cm2": 0.9, "its_components_along_the_axes_μC_per_cm2": {"c": 0.9}, "quanta_between_branches_μC_per_cm2": {"c": 31.6}, "shifts_along_the_polarisation_Å": {"Cs": -0.11, "Mn": -0.3, "V": -0.14, "O1": 0.33, "O2": -0.7, "O3": 0.37, "Br1": -0.52, "Br2": -0.26}, "reference_band_gap_eV": 2.29, "reference_energy_above_the_crystal_meV_per_atom": 36.2, "reference_structure": {"space_group": "C2/m", "cell": {"a": 17.161, "b": 5.241, "c": 6.099, "beta": 90.84}, "sites": [["Cs", "4i", 0.3651, 0, 0.4999], ["Mn", "2a", 0, 0, 0], ["V", "4i", 0.217, 0, 0.0167], ["O", "4i", 0.1204, 0, 0.0068], ["O", "8j", 0.2481, 0.2536, 0.1934], ["Br", "2b", 0, 0.5, 0], ["Br", "2c", 0, 0, 0.5]]}}, "structure": {"cell": {"a": 5.671, "b": 17.862, "c": 5.724}, "sites": [["Cs", "4e", 0, 0.3656, 0], ["Mn", "2a", 0, 0, 0.467], ["V", "4e", 0, 0.1999, 0.4943], ["O", "4c", 0.25, 0.25, 0.3833], ["O", "4e", 0, 0.1117, 0.3972], ["O", "4e", 0, 0.2018, 0.7769], ["Br", "2a", 0, 0, 0.9275], ["Br", "2b", 0, 0.5, 0.4745]], "relaxed_in": "r²SCAN+U (U = 1.7 eV on Mn and 1 eV on V)", "starting_structure": "a calculated one from the Materials Project"}, "ground_state": {"method": "r²SCAN+U", "program": "dft", "energy_above_hull_meV_per_atom": 11, "magnetic_order": "antiferromagnetic"}, "notes_on_the_results": {"notes": ["The polarisation is given as this route's and not as the crystal's, since the route carries so little charge for its barrier that a field is unlikely to drive it.", "The shifts of the crystal's sites run from the reference to the crystal, and are measured from the mean of the O atoms. The largest shift in any direction is 1.34 Å, of O.", "The path has a hump, 45% of the way from the crystal to the reference. It may be far smaller or absent on a better path, and another route could be easier. Without the hump, the barrier would be the reference's own height.", "No switching field is given, since the polarisation is under 1 μC/cm².", "The path has a gap at every point that was calculated.", "Another reference, in space group Cmmm, lies 445 meV per atom above the crystal. Its unrelaxed path's barrier is 445 meV per atom. By that route the polarisation would be 64.2 μC/cm² along +c, since other atoms end in other places, and so more or less charge is carried across the crystal."]}, "run_times": {"this_property": ["r²SCAN+U relaxation, 5 runs (26 atoms, spin-polarised): from 17 s (45 k-points, 2 steps) to 73 s (18 k-points, 19 steps) on 16 vCPUs (AMD EPYC), summing to 3.1 min.", "r²SCAN+U single point (26 atoms, 75 k-points, spin-polarised): 21 s on 16 vCPUs (AMD EPYC).", "r²SCAN+U single point with band energies, 5 runs (26 atoms, spin-polarised): from 20 s (75 k-points, bands at 10 k-points) to 62 s (96 k-points, bands at 66 k-points) on 16 vCPUs (AMD EPYC), summing to 3.9 min.", "r²SCAN+U single point with Berry-phase polarisation, 25 runs (26 atoms, spin-polarised): from 86 s (48 k-points) to 3.4 min (3×3×3 k-mesh) on 16 vCPUs, summing to 53 min.", "Together these used 16 vCPU-hours."]}}